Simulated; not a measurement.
{"formula": "La6SbTe3S2", "space_group": "C2/m", "property": "optical response and colour of a metal", "method": {"name": "r²SCAN+rVV10", "program": "dft", "known_error": "In our tests on 21 metals, its reflectance near 633 nm missed the measured one by 4 percentage points in the median, but by 19 to 28 in copper, TiN and AuAl₂, and in an earlier test by 38 in VN."}, "notes": ["The spectrum is that of independent particles, without local fields or spin–orbit coupling. The free electrons' damping isn't calculated, but taken as 0.1 eV. The transitions between bands are smeared by 0.1 eV, and their lifetimes, which would smooth peaks and dips, are left out.", "A reflectance is a flat surface's at normal incidence, and the colour is that of its mirror reflection in daylight. They and ε are means over polarisations. The film is free-standing and has that mean ε, and the sunlight is AM1.5G. The sphere is far smaller than the wavelength, and a value for a range is a mean over photon energy. The dip is the lowest clear local minimum from 390 to 750 nm, and its place is only rough.", "r²SCAN+rVV10 misplaces the f levels of La, so the transitions from or to them are unreliable.", "The lowest plasmon is taken as the first energy at which ε₁ rises through zero with an ε₂ under 2, or under 5 if that zero is sharp. The strongest peak of energy loss can lie far higher. Over 8 eV ε₁ often grazes zero, so the plasmon can be many eV wide, and another zero could have counted. Its energy hasn't been tested against measurement."], "structure": {"cell": {"a": 7.627, "b": 13.201, "c": 7.815, "beta": 109}, "sites": [["La", "4i", 0.2768, 0, 0.7818], ["La", "8j", 0.2487, 0.1747, 0.2227], ["Sb", "2a", 0, 0, 0], ["Te", "2d", 0, 0.5, 0.5], ["Te", "4h", 0, 0.1606, 0.5], ["S", "4g", 0, 0.3322, 0]], "relaxed_in": "r²SCAN+rVV10", "starting_structure": "a calculated one from the Alexandria database"}, "values": {"unscreened_plasma_energy_of_free_electrons_eV": 2.92, "least_unscreened_plasma_energy_over_polarisations_eV": 2.2, "polarisation_of_plasmon_and_onset": "in the direction in which the crystal conducts best", "lowest_plasmon_eV": 11.05, "interband_onset_eV": null, "reflectance_percent": {"450 nm": 24, "550 nm": 22, "633 nm": 14, "650 nm": 13}, "permittivity_at_633_nm": {"ε1": 2.9, "ε2": 2.6}, "dip_in_reflectance": {"wavelength_nm": 660, "reflectance_percent": 13}, "interband_ε2": {"0.5 eV": 35, "0.75 eV": 33, "1 eV": 14, "1.25 eV": 5.9, "1.5 eV": 3.4, "2 eV": 2.7, "3 eV": 5.0, "5 eV": 7.9}, "colour_CIELAB": {"L*": 52, "a*": -6, "b*": -7, "C*": 9}, "sunlight_absorbed_by_an_opaque_piece_percent": 57, "daylight_through_a_10_nm_film_percent": 66, "width_of_hyperbolic_range_eV": 0.08, "absorption_of_a_small_sphere_in_water_um2_per_um3": {"400 to 700 nm": 13, "700 to 1350 nm": 21}, "mean_interband_ε2_from_800_to_2500_nm": 17}, "ground_state": {"method": "r²SCAN+rVV10", "program": "dft", "energy_above_hull_meV_per_atom": 33, "magnetic_order": "none"}, "notes_on_the_results": {"notes": ["The free electrons' plasma energy is 2.92 eV (3.3 at 3° from a, 3.2 along b and 2.2 nearly perpendicular to the ab plane). The plasmon is given for light polarised in the direction in which the crystal conducts best. That polarisation's ε₁ first rises through zero at 1.73 eV, but with an ε₂ of 2.4 that is too damped to count as a plasmon. With such a loss a zero counts only if its width is under a fifth of its energy, and this one's width is 0.39 eV. The lowest zero that is sharp, or has little loss, is the plasmon at 11.05 eV.", "Up to 8 eV, the mean ε₂ of the transitions between bands has local peaks of 7.8 at 3.8 eV and 8.2 at 5.5 eV. For light polarised in the direction in which the crystal conducts best, the ε₂ of the transitions between bands is already over 1 at 0.3 eV, the lowest energy that is looked at, so no onset is given. A clear window, in which it stays under 1 just above the plasmon, is looked for only where the plasmon lies under 5 eV.", "At 633 nm, depending on the polarisation, the reflectance runs from 13 to 17%, a contrast of 4 points.", "Between 0.5 and 5 eV, a small sphere of it in water absorbs with its most prominent peak at 1.51 eV, where its cross-section for each volume is 47 μm² per μm³ and ε is −3.0 + 2.8i for the polarisation that absorbs most. The sphere's plasmon needs ε₁ near −3.5 and a small ε₂.", "From 0.55 eV to 0.63 eV the crystal is hyperbolic: ε₁ is negative for one polarisation and positive for another, and in both larger in size than ε₂. The loss matters least at 0.60 eV, where ε is −47 + 37i along b and 26 + 25i perpendicular to the ab plane. Its lower end is set by the positive ε₁, and just beyond it ε is 20 + 20i perpendicular to the ab plane. Its upper end is set by the positive ε₁, and just beyond it ε is 30 + 30i perpendicular to the ab plane."]}, "run_times": {"this_property": ["r²SCAN+rVV10 single point with independent-particle optics (12 atoms, 180 k-points, 244 bands, k·p interpolation between the k-points): 2.0 min on 16 vCPUs (AMD EPYC)."]}}